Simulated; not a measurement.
{"formula": "LaMnAs2", "space_group": "I4/mmm", "property": "Bader charges", "method": {"name": "r²SCAN, with Bader's analysis of the density", "program": "our DFT code", "known_error": "In our tests on over 100 crystals, our DFT code's and VASP's mean charges of an element differed by 0.01 e in the median, and by about 0.3 e at most, in perchlorates, where our DFT code's match a calculation with all the electrons."}, "notes": ["Sites are numbered by element in the order of the structure's list, and are given only where an element's atoms differ by 0.05 e or more.", "A Bader charge is not an oxidation state: in a salt it's usually smaller, and in an alloy it also counts how the atoms share the space.", "Our own script averages the atoms' charges, and gives any maximum of the density on a bond between two like atoms of a non-metal or metalloid to those atoms.", "Electrons between the atoms, as in an electride, count as an atom's unless the density has a maximum there.", "The remaining notes are on the crystal's structure and ground state.", "A non-collinear magnetic order, of which none was calculated, may be lower.", "r²SCAN can give a metal moments that are too large, or that the real one lacks, and can choose the wrong order."], "caution": "The crystal's structure or ground state is in some doubt; see the notes after the results.", "values": {"mean_charges_e": {"La": 1.57, "Mn": 0.67, "As": -1.12}, "charges_of_unlike_sites_e": {"As1": -0.77, "As2": -1.47}, "mean_basin_volumes_Å3": {"La": 22.1, "Mn": 13.9, "As": 26.6}}, "structure": {"cell": {"a": 4.123, "c": 20.979}, "sites": [["La", "4e", 0, 0, 0.1059], ["Mn", "4d", 0, 0.5, 0.25], ["As", "4c", 0, 0.5, 0], ["As", "4e", 0, 0, 0.3229]], "relaxed_in": "r²SCAN", "starting_structure": "a calculated one from the Alexandria database"}, "ground_state": {"method": "r²SCAN", "program": "our DFT code", "energy_above_hull_meV_per_atom": 86, "magnetic_order": "antiferromagnetic"}, "notes_on_the_results": {"notes": ["The remaining notes are on the crystal's structure and ground state.", "Against the structure on which the magnetic orders were first compared, the lowest one's relaxation strains the crystal by up to 2.1% and shifts atoms by up to 0.11 Å."]}, "run_times": {"this_property": ["Our DFT code, r²SCAN single point with Bader charges (16 atoms, 288 k-points, spin-polarised): 60 s on 16 vCPUs (Intel Xeon)."]}}